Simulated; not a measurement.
{"formula": "Pb2ZrTiO6", "space_group": "R3", "property": "refractive index and optical absorption", "method": {"name": "r²SCAN by independent particles, moved to HSE06's gap, without excitons, local fields, phonons or spin–orbit coupling", "program": "dft", "known_error": "In our tests on 54 crystals with direct gaps over 1.2 eV, it missed the refractive index measured below the gap by 3% on average, while Abbe numbers were about a quarter too high, and absorption near the edge was often only half the measured."}, "notes": ["If p, d or f levels of Pb form a band edge, spin–orbit coupling mixes them, which can brighten a weak or forbidden transition, though not one that parity forbids.", "The onsets share the error of HSE06's gap. In our tests on 25 oxides of early transition metals to which it gave 2 to 4 eV, HSE06 missed the measured gap, mostly an edge of absorption, by 0.4 eV on average, and was usually too wide.", "The remaining notes are on the crystal's structure and ground state.", "In a wide-gap oxide of Ti, V, Nb, Ta, Mo or W, the gap in r²SCAN is typically 0 to 15% below the measured edge of absorption, by our tests.", "With spin–orbit coupling a gap in r²SCAN is usually too narrow, so it needn't be nearer the real one than the gap without."], "caution": "Some of these results are doubtful; see the notes after them.", "structure": {"cell": {"a": 11.489, "c": 14.283}, "sites": [["Pb", "3a", 0, 0, 0], ["Pb", "3a", 0, 0, 0.4888], ["Pb", "9b", 0.0087, 0.5078, 0.9918], ["Pb", "9b", 0.1698, 0.3414, 0.8315], ["Zr", "3a", 0, 0, 0.7219], ["Zr", "9b", 0.1678, 0.3362, 0.5589], ["Ti", "3a", 0, 0, 0.2319], ["Ti", "9b", 0.0055, 0.5021, 0.7296], ["O", "9b", 0.0007, 0.7411, 0.4532], ["O", "9b", 0.0092, 0.2655, 0.9656], ["O", "9b", 0.0145, 0.7642, 0.9597], ["O", "9b", 0.0551, 0.8973, 0.6224], ["O", "9b", 0.0784, 0.1643, 0.1261], ["O", "9b", 0.0984, 0.4255, 0.1273], ["O", "9b", 0.164, 0.0874, 0.2912], ["O", "9b", 0.1784, 0.0735, 0.7905]], "relaxed_in": "r²SCAN", "starting_structure": "a calculated one from the Open Quantum Materials Database"}, "values": {"refractive_index_at_long_wavelengths": 2.37, "electronic_permittivity": 5.6, "refractive_index_at_589_nm": 2.45, "refractive_index_at_589_nm_by_polarisation": {"across c": 2.48, "along c": 2.39}, "birefringence_at_long_wavelengths": 0.077, "birefringence_at_589_nm": 0.091, "abbe_number": 22, "onset_of_direct_absorption_at_1_per_μm_eV": 4.0, "onset_above_band_gap_eV": 0.09, "onset_of_direct_absorption_at_10_per_μm_eV": 4.52, "direct_absorption_at_589_nm_per_μm": 0, "efficiency_of_an_ideal_solar_cell_0.5_μm_thick_by_direct_absorption_percent": 0.0}, "measured": ["Measured on PbZr0.5Ti0.5O3 (perovskite, P4mm): electronic permittivity 5.64 (film, spectroscopic ellipsometry).", "Measured on PbZr0.5Ti0.5O3 (alloy, P4mm): refractive index 2.54 (film, ellipsometry at 633 nm)."], "ground_state": {"method": "r²SCAN", "program": "dft", "energy_above_hull_meV_per_atom": 32, "magnetic_order": "none"}, "notes_on_the_results": {"notes": ["Every transition is moved up by 0.82 eV, which makes the least direct gap 3.91 eV, as in HSE06. That is also its band gap.", "The transition across r²SCAN's least direct gap, at Γ, is weak: its Kane energy 2|p|²/m is 0.41 eV, as a mean over polarisations (0.29 across c and 0.65 along c). Several states lie at each end, and the Kane energy is summed over those at one end. The first transition at that point whose mean Kane energy is 1 eV or more lies 0.30 eV higher.", "The polarisations' onsets lie close together: their spread, from where one reaches 1 per μm to where all do, is 0.07 eV.", "Up to 11 eV, the mean ε₂, smoothed, has peaks of 8.6 at 5.7 eV and 9.6 at 7.5 eV.", "Spin–orbit coupling, which is left out, narrows the least direct gap by 0.24 eV, and may move the onsets by as much.", "The remaining notes are on the crystal's structure and ground state.", "Another structure of this formula, one from the Materials Project in space group P4mm, lies 10 meV per atom below the crystal.", "The ground state's band edges weren't searched for again with spin–orbit coupling, so its gap with that may be too wide."]}, "run_times": {"this_property": ["HSE06 single point with band energies (40 atoms, 3×3×3 k-mesh, bands at 4 k-points): 1.7 min on 32 vCPUs (AMD EPYC).", "r²SCAN single point with independent-particle optics, 2 runs (40 atoms, 32 k-points): 28 s (1 k-point for the optics, 102 empty bands) and 26 min (157 empty bands) on 16 vCPUs (AMD EPYC).", "Together these used 7.9 vCPU-hours."]}}